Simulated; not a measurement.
{"formula": "CaMnAs2", "space_group": "Fmm2", "property": "magnetocrystalline anisotropy and orbital moments", "method": {"name": "r²SCAN with spin–orbit coupling, in the projected form, by second variation, without the spins' canting", "program": "dft", "known_error": "On 20 ferromagnetic metals in our tests, given their measured structures and orders, it had the measured easy direction for 17 and the anisotropy constant within a factor of two for 10, but another order can reverse its sign. r²SCAN has no unique form for spins that can tilt. On 60 random magnets with small cells, in the DFT code but with older PAW data and coarser k-meshes, the spin–orbit part in its multicollinear form, which we trust less, differed from the projected form's by a median of 21%, and had the other sign for 6."}, "notes": ["The anisotropy is for 0 K, and includes the dipolar energy. We haven't tested the orbital moments against measurements.", "The remaining notes are on the crystal's structure and ground state.", "r²SCAN can give a metal moments that are too large, or that the real one lacks, and can choose the wrong order."], "caution": "The crystal's structure or ground state is in some doubt; see the notes after the results.", "structure": {"cell": {"a": 5.69, "b": 21.201, "c": 5.63}, "sites": [["Ca", "8c", 0, 0.1094, 0], ["Mn", "8b", 0.25, 0.25, 0.2516], ["As", "8c", 0, 0.1765, 0.5016], ["As", "8d", 0.2171, 0, 0.2728]], "relaxed_in": "r²SCAN", "starting_structure": "a calculated one from the Alexandria database"}, "values": {"anisotropy_constant_MJ_per_m3": 0.31, "anisotropy_energy_meV_per_magnetic_atom": 0.17, "easy_axis": "b", "direction_is_clear_of_the_k_point_error": false, "orbital_moments_μB": {"spins along b": {"Mn": 0.018}, "spins along c": {"Mn": 0.016}}}, "ground_state": {"method": "r²SCAN", "program": "dft", "energy_above_hull_meV_per_atom": 9, "magnetic_order": "antiferromagnetic"}, "notes_on_the_results": {"notes": ["In the calculated order, spins are opposed in all of the Mn–Mn pairs at 2.81 Å and in all at 2.84 Å. The real crystal's pattern can be another.", "Spin–orbit coupling is added to the collinear state by second variation. In r²SCAN the spin moments within atomic spheres are Mn ±3.83 μB. Without spin–orbit coupling, and on a rough k-mesh, the gap is about 0.3 eV, though the ground state's bands touch or overlap between its points.", "The easiest direction comes out as b. Spins along c cost 0.167 meV per magnetic atom more, and along a, the hardest, 0.171. The barrier between the first two is K = 0.314 MJ/m³, to within about 0.029 from the k-points and their smearing. In our tests on insulators semilocal functionals have missed by as much as this K, so which direction is easiest is in some doubt.", "In meV per magnetic atom, the energy along c less that along b is made of +0.091 from spin–orbit coupling in second variation and +0.075 from the dipolar fields between the atoms (without a sample's shape). Half the change in each element's spin–orbit energy is Ca +0.000, Mn +0.052, As +0.038. That splits what two elements cause together equally between them, and would add up to the first part if second order were exact.", "Orbital moments are means over a site's atoms, projected on orthogonalised (Löwdin) atomic orbitals, in second variation, and positive where parallel to the atom's spin.", "The dipolar part is summed over the spin density of the run without spin–orbit coupling. It leaves out each atom's field on itself, taking an atom to be all the points that lie nearest to it. With touching spheres as the atoms, it would be +0.078 meV per magnetic atom, in place of +0.075.", "In its projected form, r²SCAN sees the spin density only along the direction that is being tested, so a tilt of the spins away from that direction has no exchange field. Symmetry lets the spins cant when they lie along some of these directions. The projected form leaves out the energy of that canting, which can exceed the whole anisotropy, and reverse its sign. Second variation in the multicollinear form, which includes canting but can also give an ion a false anisotropy, above all one of spin ½, would make the whole energy along c less that along b +0.165 meV per magnetic atom, in place of +0.167.", "The finest k-mesh has 1,080 points, with a smearing of 0.05 eV. The directions are compared by their free energies at that smearing. The PAW data and the cutoff, of 528 eV, are the defaults of the DFT code.", "The remaining notes are on the crystal's structure and ground state.", "The ground state's bands, in r²SCAN, touch or overlap only slightly, and that functional can close a real gap."]}, "run_times": {"this_property": ["r²SCAN single point (8 atoms, 135 k-points, spin-polarised): 75 s on 4 vCPUs (Intel Xeon).", "NumPy and SciPy, dipolar sum over the spin density: 15 s on 4 vCPUs (Intel Xeon).", "r²SCAN single point with force-theorem magnetic anisotropy, continued from the converged state, 2 runs (8 atoms, 135 k-points, 1,080-point k-mesh for the non-self-consistent bands, spin-polarised): 11 to 13 min each on 4 vCPUs (Intel Xeon).", "Together these used 1.7 vCPU-hours."]}}